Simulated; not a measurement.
{"formula": "BaAg2GeS4", "space_group": "I222", "property": "Pockels effect", "method": {"name": "r²SCAN perturbation theory for χ⁽²⁾, the Raman tensors, the Born charges and the vibrations at Γ, in a clamped cell at 0 K and at low optical frequency", "program": "The DFT code, with our own scripts for combining those by Veithen, Gonze and Ghosez's formula", "known_error": "In our tests on three crystals whose gaps in r²SCAN are under 1.5 eV, CdSe's r was 0.9 times the measured one, GaAs's 1.4 times, and CuCl's had the wrong sign."}, "notes": ["r is in Voigt's notation, with x, y and z along a, b and c. Symmetry gives the entries that aren't listed, and all change sign in the inverted crystal.", "Each largest value is over all polarisations of the light and directions of the field. The field's sense, which isn't given, is the one that makes r positive, and its parts' signs follow that.", "A field E changes the refractive index n by −n³rE/2.", "The remaining notes are on the crystal's structure and ground state.", "r²SCAN puts Cu's and Ag's filled d levels too high, so such a compound's gap is typically 0.6 to 1.1 eV too narrow, and can close."], "values": {"largest_r_pm_per_V": 4.52, "largest_n3r_pm_per_V": 63.4, "largest_n3r_over_the_permittivity_along_the_field_pm_per_V": 5.48, "of_the_largest_r": {"light_polarised": "at θ = 47° from z and φ = 39° from x", "field": "at θ = 73° from z and φ = 52° from x", "electrons_part_pm_per_V": 1.3, "ions_part_pm_per_V": 3.22, "clamped_permittivity_along_the_field": 12.8, "vibrations_that_give_most": [{"frequency_cm-1": 73, "part_pm_per_V": 0.98, "kinetic_energy": "44% on Ag, 27% on Ba and 23% on S"}, {"frequency_cm-1": 58, "part_pm_per_V": 0.91, "kinetic_energy": "53% on Ag, 28% on Ba and 15% on S"}, {"frequency_cm-1": 55, "part_pm_per_V": 0.48, "kinetic_energy": "58% on Ag, 23% on Ba and 13% on S"}]}, "of_the_largest_n3r_over_the_permittivity": {"light_polarised": "at θ = 50° from z and φ = 62° from x", "field": "at θ = 70° from z and φ = 17° from x", "refractive_index": 2.4, "r_pm_per_V": 4.29, "electrons_part_pm_per_V": 1.28, "ions_part_pm_per_V": 3.01, "clamped_permittivity_along_the_field": 10.8, "vibrations_that_give_most": [{"frequency_cm-1": 58, "part_pm_per_V": 1.91, "kinetic_energy": "53% on Ag, 28% on Ba and 15% on S"}, {"frequency_cm-1": 258, "part_pm_per_V": 0.74, "kinetic_energy": "78% on S and 18% on Ag"}]}, "r_pm_per_V": {"r52": 4.41, "r41": 4.24, "r63": 2.49}, "electrons_parts_pm_per_V": {"r52": 1.17, "r41": 1.23, "r63": 1.05}, "ions_parts_pm_per_V": {"r52": 3.24, "r41": 3.01, "r63": 1.44}, "refractive_indices_for_light_polarised": {"along a": 2.509, "along b": 2.445, "along c": 2.322}}, "structure": {"cell": {"a": 6.743, "b": 7.038, "c": 8.059}, "sites": [["Ag", "4i", 0, 0, 0.3063], ["Ba", "2b", 0.5, 0, 0], ["Ge", "2d", 0, 0.5, 0], ["S", "8k", 0.1896, 0.315, 0.1577]], "relaxed_in": "r²SCAN", "starting_structure": "a calculated one from the Open Quantum Materials Database"}, "ground_state": {"method": "r²SCAN", "program": "dft", "energy_above_hull_meV_per_atom": 0, "magnetic_order": "none"}, "notes_on_the_results": {"notes": ["The electrons' response keeps r²SCAN's own gap, which is about 1.1 eV on its k-mesh, though a mesh can miss the band edges. The cell is clamped, as above its acoustic resonances, so the part that a piezoelectric strain adds is left out.", "The product n³r is largest for about the same light and field as r."]}, "run_times": {"this_property": ["r²SCAN DFPT Raman tensors and χ⁽²⁾ with their ground state (8 atoms, 4×4×4 k-mesh, 7×7×7 k-mesh for the density and further k-points of its own for the field's response): 96 s on 16 vCPUs (AMD EPYC).", "r²SCAN DFPT Γ-point phonons, permittivity and Born charges with their ground state (8 atoms, 5×5×5 k-mesh, further k-points of its own for the field's response): 88 s on 16 vCPUs (Intel Xeon).", "Together these used 49 vCPU-minutes."]}}